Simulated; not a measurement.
{"formula": "HfCo4Ga", "space_group": "F-43m", "property": "electric field gradients and quadrupole couplings", "method": {"name": "r²SCAN", "program": "dft", "known_error": "In our tests on 74 crystals, none a known magnet or with a U, 83 quadrupole couplings lay typically 10% from the measured ones, but small ones can be far off, and in four salts with nearly degenerate d orbitals Fe's Mössbauer splittings were mostly 1.6 to 3 times too large."}, "notes": ["The gradients are for atoms at rest. Vzz is the tensor's principal value of largest size. A coupling is the size of eQVzz/h, for the isotope's tabulated quadrupole moment Q (Stone, IAEA, INDC(NDS)-0833, 2021).", "Spin–orbit coupling is left out, which can move the gradients at and beside Hf. In our tests it moved some heavy elements' by next to nothing, and Bi's in Bi₂Se₃ by over half.", "The gradients are those of the magnetic state, whose order, uneven filling of the orbitals or slight distortion can give a site a gradient or an asymmetry that the structure's symmetry forbids. Where it makes a site's atoms differ, the largest is given. An NQR line leaves out the hyperfine field of that order, which would split it.", "The remaining notes are on the crystal's structure and ground state.", "r²SCAN puts the magnetic metals Cr, Fe and Co too low in energy beside many of their compounds, so one that has been made can seem unstable, most of all where that element is among its competing phases.", "r²SCAN can give a metal moments that are too large, or that the real one lacks, and can choose the wrong order."], "values": {"sites": {"Hf": {"Vzz_1e21_V_per_m2": 0.0}, "Co": {"Vzz_1e21_V_per_m2": -5.06, "asymmetry": 0.0, "Vzz_axis": "along ⟨111⟩", "isotope": "59Co", "quadrupole_coupling_size_MHz": 51.3, "highest_NQR_line_MHz": 11.0}, "Ga": {"Vzz_1e21_V_per_m2": 0.0}}}, "structure": {"cell": {"a": 6.773}, "sites": [["Hf", "4a", 0, 0, 0], ["Co", "16e", 0.6254, 0.6254, 0.6254], ["Ga", "4c", 0.25, 0.25, 0.25]], "relaxed_in": "r²SCAN", "starting_structure": "a calculated one from the Alexandria database"}, "ground_state": {"method": "r²SCAN", "program": "dft", "energy_above_hull_meV_per_atom": 102, "magnetic_order": "ferromagnetic"}, "notes_on_the_results": {"notes": ["Among the atoms of Co, Vzz lies along 4 different directions.", "By Löwdin's projections, Co's d orbitals hold 7.76 electrons, and dxy + dx²−y² − (dxz + dyz)/2 − dz² is +0.06, with z along the axis of Vzz. These counts move charge from anions to cations, so they compare only between sites with like neighbours, and to about 0.03 electron. A positive imbalance makes Vzz more positive, but uneven p orbitals, which aren't counted, often outweigh it."]}, "run_times": {"this_property": ["r²SCAN single point with electric field gradients, 2 runs (6 atoms, spin-polarised): 1.7 min (13×13×13 k-mesh) and 3.0 min (17×17×17 k-mesh) on 4 vCPUs (AMD EPYC).", "r²SCAN single point (6 atoms, 12×12×12 k-mesh, spin-polarised): 93 s on 4 vCPUs (AMD EPYC).", "Together these used 25 vCPU-minutes."]}}